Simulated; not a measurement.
{"formula": "Li3Ag2Ge3", "space_group": "Pn-3m", "property": "Seebeck coefficient against doping and temperature", "of": {"carriers": "holes"}, "method": {"name": "Boltzmann equation at a constant relaxation time, on HSE06's bands with spin–orbit coupling, as our own script fitted them to its levels and r²SCAN's", "program": "The DFT code and BoltzTraP2 26.3.1", "known_error": "In our tests on five undoped semimetals at 300 K, it had the wrong sign in two, and missed the measured coefficients by 8 to 79 μV/K, while it gave another, Fe₂VAl, a false gap of about 1 eV. In later tests with the DFT code on ScAs and WSi₂, whose bands overlap by over 1 eV, it had the right signs, and missed their small coefficients by up to 7 μV/K. Our only test on a doped crystal whose bands overlap by over 0.1 eV in r²SCAN was Cu₃SbSe₄, which is really a semiconductor, and there it missed measured coefficients by up to 370 μV/K."}, "notes": ["Each mass is that of one parabolic band with as many holes and the same conductivity or Seebeck coefficient. Those are of the holes alone, and count the undoped crystal's own among them.", "While one sign of carrier conducts, the coefficient depends on how the relaxation time changes with energy, and not on its length. The second set of values has scattering in proportion to the density of states, which in doped crystals missed measurements by more, nearly always falling short, and sometimes had the wrong sign. Among undoped semimetals it had the measured sign in CoSi, NbP, NbAs, TaAs and ScAs, but on r²SCAN's bands not in Fe₂VAl.", "Doping only moves the Fermi level in the static crystal's bands, which is crude at 10²¹ per cm³. Phonon drag and polarons are left out, and whether the crystal can be so doped or so heated isn't calculated."], "caution": "Some of these results are doubtful; see the notes after them.", "values": {"net_doping_per_cm3": [1e+18, 1e+19, 1e+20, 1e+21], "seebeck_coefficient_microvolt_per_K": {"300 K": [null, null, null, 15], "600 K": [-17, -16, -14, 15], "900 K": [-17, -17, -15, 8]}, "seebeck_coefficient_with_scattering_by_density_of_states_microvolt_per_K": {"300 K": [5, 5, 5, 10], "600 K": [8, 8, 9, 17], "900 K": [12, 12, 13, 19]}, "conductivity_over_relaxation_time_1e18_per_ohm_m_s": {"300 K": [380, 380, 380, 400], "600 K": [420, 420, 410, 420], "900 K": [450, 450, 450, 450]}, "undoped_seebeck_coefficient_microvolt_per_K": {"300 K": null, "600 K": -17, "900 K": -17}, "undoped_seebeck_coefficient_with_scattering_by_density_of_states_microvolt_per_K": {"300 K": 5, "600 K": 8, "900 K": 12}, "undoped_conductivity_over_relaxation_time_1e18_per_ohm_m_s": {"300 K": 380, "600 K": 420, "900 K": 450}, "undoped_carriers_of_each_sign_per_cm3": {"300 K": 7.6e+20, "600 K": 8.5e+20, "900 K": 9.8e+20}, "fermi_level_below_the_valence_band_top_eV": {"300 K": [1.0, 1.01, 1.01, 1.12], "600 K": [1.01, 1.01, 1.02, 1.12], "900 K": [1.02, 1.02, 1.03, 1.12]}, "conductivity_mass_in_electron_masses": {"300 K": [0.13, 0.13, 0.13, 0.12], "600 K": [0.12, 0.12, 0.12, 0.12], "900 K": [0.13, 0.13, 0.13, 0.13]}, "seebeck_mass_in_electron_masses": {"300 K": [null, null, null, 1.4], "600 K": [1.1, 1.1, 1.1, 1.2], "900 K": [1.0, 1.0, 1.0, 1.0]}, "highest_power_factor_over_relaxation_time_1e10_W_per_m_K2_s": {"300 K": null, "600 K": 9.3, "900 K": 2.9}, "doping_at_that_power_factor_per_cm3": {"300 K": null, "600 K": 1e+21, "900 K": 1e+21}, "seebeck_coefficient_at_that_power_factor_microvolt_per_K": {"300 K": null, "600 K": 15, "900 K": 8}, "overlap_of_these_bands_eV": 1.44}, "structure": {"origin_choice": 2, "cell": {"a": 6.378}, "sites": [["Li", "2a", 0.25, 0.25, 0.25], ["Li", "4b", 0, 0, 0], ["Ag", "4c", 0.5, 0.5, 0.5], ["Ge", "6d", 0.25, 0.75, 0.75]], "relaxed_in": "r²SCAN", "starting_structure": "a calculated one from the Materials Project"}, "ground_state": {"method": "r²SCAN", "program": "dft", "energy_above_hull_meV_per_atom": 127, "magnetic_order": "none"}, "notes_on_the_results": {"notes": ["The bands are r²SCAN's, corrected by a fit to HSE06's own levels at 46 k-points. Near the edges the fit misses a point that is left out of it by about 8 meV, on average.", "The bands have an overlap of 1.44 eV, against an overlap of 1.32 eV in r²SCAN with spin–orbit coupling. A narrow gap or an overlap can change much with the method, and these results with it.", "Within 0.3 eV of their top, the valence bands have maxima at Γ (one valley) and at Γ (one valley, 0.24 eV lower).", "The sums count the calculated bands' states within 1.2 eV of the band edges, with BoltzTraP2's limit on the Fermi function's argument (fd._FD_XMAX) set to 60. For the second set, our script finds the mean squared velocity at each energy in bins of 0.005 meV, on up to eight randomly shifted k-meshes.", "BoltzTraP2 interpolated the bands from 533 k-points that symmetry leaves distinct, and misses further points in and around the overlap by about 11 meV. As a check, the sums were repeated with those further points in the interpolation, and on a coarser mesh of the interpolated bands, each time with other random shifts. That changes the given tables of Seebeck coefficients and conductivities by 3% or less, with a coefficient's size taken as at least 86 μV/K and at most 500. Any that it changes by over 10%, or doesn't give, is null, as is an axis's coefficient wherever its conductivity is. So is any mass or power factor that rests on one, or itself changes by over 10%, or whose best doping isn't settled.", "If the real crystal has a gap, even HSE06 may leave it too narrow or closed, since the structure was relaxed without one, which can move the bonds that set it.", "The undoped crystal's own electrons and holes change the coefficient by 10 μV/K or more up to 10²¹ per cm³ at 300 K, up to 10²¹ at 600 K and up to 10²¹ at 900 K, and the second set's often at heavier doping and lower temperature too. Those values, of which some even have their sign reversed, hang on the overlap, and on giving electrons and holes the same relaxation time.", "The undoped values hang on the overlap, and the coefficient above all on the assumption that electrons and holes have the same relaxation time. At 600 and 900 K the two sets disagree even in its sign, so the bands alone don't settle it.", "The highest power factor is sought among the dopings of 10¹⁷ to 10²¹ per cm³ that give the coefficient the carriers' own sign, and leave the Fermi level within 0.5 eV of the overlap. At 600 and 900 K it is still rising at one of those limits. At 600 and 900 K its coefficient is under 100 μV/K in size, so the carriers' own conduction of heat would leave a poor thermoelectric."]}, "run_times": {"this_property": ["r²SCAN+SOC single point with band energies, 11 runs (16 atoms, 256 k-points): from 23 s (bands at 4 k-points) to 2.6 min (bands at 77 k-points) on 16 vCPUs, summing to 9.8 min.", "Gaussian-process model of a hybrid's correction to the bands, 4 runs: 2 s each on 4 vCPUs (AMD EPYC), summing to 8 s.", "HSE06+SOC single point with band energies, 7 runs (16 atoms, 3×3×3 k-mesh, bands at 6 k-points, light settings): 52 s to 2.5 min each on 32 vCPUs (Intel Xeon), summing to 9.8 min.", "BoltzTraP2, band interpolation and Boltzmann transport, 3 runs (16 atoms, 19 bands): from 28 s to 90 s (both of those: 533 irreducible k-points) on 4 vCPUs (Intel Xeon), summing to 2.6 min.", "BoltzTraP2, band interpolation and search for valleys (16 atoms, 19 bands, 533 irreducible k-points): 6 s on 4 vCPUs (AMD EPYC).", "Together these used 8.0 vCPU-hours."]}}